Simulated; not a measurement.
{"formula": "HfNiIrZn", "space_group": "I-4m2", "property": "plasma frequency and Fermi velocity", "method": {"name": "r²SCAN", "program": "The DFT code and BoltzTraP2 26.3.1", "known_error": "In our tests on 28 metals, its plasma frequencies missed the measured ones by 13% in the median and were mostly too high, most of all in the magnets Fe and FeSn, at 1.7 and 2.6 times the measured."}, "notes": ["BoltzTraP2 interpolated the bands from 301 irreducible k-points. The sums over the Fermi surface are at 300 K, without spin–orbit coupling. The plasma frequency is Drude's, unscreened. All electrons are taken to have one mean free path λ, which isn't calculated. Correlations that make electrons heavier are left out."], "values": {"plasma_frequency_eV": 4.96, "rms_fermi_velocity_1e5_m_per_s": 6.87, "resistivity_times_mean_free_path_1e-16_ohm_m2": 13.9, "lowest_plasma_frequency_eV": 2.62, "highest_plasma_frequency_eV": 7.74, "resistivity_times_mean_free_path_along_best_axis_1e-16_ohm_m2": 5.8, "resistivity_times_mean_free_path_along_worst_axis_1e-16_ohm_m2": 46.8}, "structure": {"cell": {"a": 4.07, "c": 7.056}, "sites": [["Hf", "2a", 0, 0, 0], ["Ni", "2c", 0, 0.5, 0.25], ["Ir", "2d", 0, 0.5, 0.75], ["Zn", "2b", 0, 0, 0.5]], "relaxed_in": "r²SCAN", "starting_structure": "a calculated one from the Alexandria database"}, "ground_state": {"method": "r²SCAN", "program": "dft", "energy_above_hull_meV_per_atom": 48, "magnetic_order": "none"}, "notes_on_the_results": {"notes": ["The plasma frequency is 2.62 eV in the ab plane and 7.74 along c, with a root mean square of 4.96. On their own k-mesh, these sums have 0.29 states per eV and atom at the Fermi level.", "The resistivity times λ is 46.8 × 10⁻¹⁶ Ω m² in the ab plane and 5.80 along c, with a harmonic mean of 13.9."]}, "run_times": {"this_property": ["r²SCAN single point with band energies, 3 runs (4 atoms, 800 k-points): from 15 s (bands at 163 k-points) to 19 s (bands at 320 k-points) on 4 vCPUs (AMD EPYC), summing to 52 s.", "BoltzTraP2, band interpolation and Boltzmann transport, 2 runs (4 atoms, 4 bands): 9 s (163 irreducible k-points) and 9 s (301 irreducible k-points) on 4 vCPUs (AMD EPYC).", "Together these used 4.7 vCPU-minutes."]}}